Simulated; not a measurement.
{"formula": "ScPd3Cu2", "space_group": "Cmmm", "property": "electric field gradients and quadrupole couplings", "method": {"name": "r²SCAN", "program": "our DFT code", "known_error": "In our tests on 74 crystals, 83 quadrupole couplings of various elements lay typically 10% from the measured ones, and within 25% four times in five, though small ones can be far off."}, "notes": ["The gradients are for atoms at rest. Vzz is the tensor's principal value of largest size. A coupling is the size of eQVzz/h, for the isotope's tabulated quadrupole moment Q (Stone, IAEA, INDC(NDS)-0833, 2021). A site's number counts its element's sites in the structure's order."], "caution": "Some of these results are doubtful; see the notes after them.", "values": {"sites": {"Sc": {"Vzz_1e21_V_per_m2": -0.72, "asymmetry": 0.31, "isotope": "45Sc", "quadrupole_coupling_size_MHz": 3.81, "highest_NQR_line_MHz": 0.809}, "Pd1": {"Vzz_1e21_V_per_m2": -5.23, "asymmetry": 0.95, "isotope": "105Pd", "quadrupole_coupling_size_MHz": 83.4, "highest_NQR_line_MHz": 22.2}, "Pd2": {"Vzz_1e21_V_per_m2": -4.53, "asymmetry": 0.3, "isotope": "105Pd", "quadrupole_coupling_size_MHz": 72.2, "highest_NQR_line_MHz": 21.3}, "Cu1": {"Vzz_1e21_V_per_m2": -1.94, "asymmetry": 0.82, "Vzz_axis": "along c", "isotope": "63Cu", "quadrupole_coupling_size_MHz": 10.3, "highest_NQR_line_MHz": 5.71}, "Cu2": {"Vzz_1e21_V_per_m2": 0.36, "asymmetry": 0.8, "Vzz_axis": "along c", "isotope": "63Cu", "quadrupole_coupling_size_MHz": 1.91, "highest_NQR_line_MHz": 1.05}, "Cu3": {"Vzz_1e21_V_per_m2": 2.33, "asymmetry": 0.24, "Vzz_axis": "along c", "isotope": "63Cu", "quadrupole_coupling_size_MHz": 12.4, "highest_NQR_line_MHz": 6.25}}}, "structure": {"cell": {"a": 4.411, "b": 13.178, "c": 5.994}, "sites": [["Sc", "4i", 0, 0.1576, 0], ["Pd", "4k", 0, 0, 0.2686], ["Pd", "8n", 0, 0.335, 0.2596], ["Cu", "2b", 0.5, 0, 0], ["Cu", "2c", 0.5, 0, 0.5], ["Cu", "4j", 0, 0.1713, 0.5]], "relaxed_in": "r²SCAN", "starting_structure": "a calculated one from the Alexandria database"}, "ground_state": {"method": "r²SCAN", "program": "our DFT code", "energy_above_hull_meV_per_atom": 101, "magnetic_order": "none"}, "notes_on_the_results": {"notes": ["At Cu2, a coarser mesh of k-points changes the gradient by 8%.", "By Löwdin's projections, Cu1's d orbitals hold 9.76 electrons, and dxy + dx²−y² − (dxz + dyz)/2 − dz² is −0.05, with z along the axis of Vzz; Cu2's d orbitals hold 9.81 electrons, and dxy + dx²−y² − (dxz + dyz)/2 − dz² is 0.00, with z along the axis of Vzz; Cu3's d orbitals hold 9.80 electrons, and dxy + dx²−y² − (dxz + dyz)/2 − dz² is +0.04, with z along the axis of Vzz. These counts move charge from anions to cations, so they compare only between sites with like neighbours, and to about 0.03 electron. A positive imbalance makes Vzz more positive, but uneven p orbitals, which aren't counted, often outweigh it.", "The gradient at Pd1 and Pd2 is what is left of large parts that cancel. In our repeats of gradients over 0.3 × 10²¹ V/m² that passed our other checks, our DFT code's and VASP's sizes differed by over a quarter at 3 of 36 sites of Pd and 12 of 55 of Pt.", "At Sc, Pd1 and Pd2, a coarser mesh of k-points may change the gradient by up to a quarter, or by 0.04 × 10²¹ V/m² where it is small.", "Where the asymmetry is near 1, Vzz's sign and axis say little."]}, "run_times": {"this_property": ["Our DFT code, r²SCAN single point with electric field gradients, 2 runs (12 atoms): 14 s (540 k-points) and 41 s (1,050 k-points) on 16 vCPUs (Intel Xeon).", "Our DFT code, r²SCAN single point (12 atoms, 540 k-points): 28 s on 16 vCPUs (Intel Xeon).", "Together these used 22 vCPU-minutes."]}}